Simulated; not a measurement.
{"formula": "BTe", "space_group": "R-3m", "property": "relaxed structure and formation energy", "method": {"name": "r²SCAN+rVV10", "program": "our DFT code", "known_error": "On layered crystals in our tests, it missed measured formation enthalpies by 0.08 eV per atom and volumes by 1.9% on average. Its competing phases and elements may have used any of our builds. Put on one zero, their energies agreed within 0.13 meV per atom in nine of ten, but about one magnetic run in fifty ended in another state."}, "notes": ["The values with spin–orbit coupling rest on a further run, with no atom moved. All the others leave it out. In our tests on six compounds, our DFT code and VASP differed by 0.01 eV per atom on average in the coupling's effect on the formation energy.", "The hull is built from a list of measured and predicted phases of these elements, in the same method. Most of those were relaxed by a learned potential and then loosely by DFT, which in a few left the potential's cell as it was.", "Our list of phases has no other structure of this formula, so none was compared.", "The gap in r²SCAN+rVV10 is typically 20 to 30% too narrow, by our tests.", "With spin–orbit coupling a gap in r²SCAN+rVV10 is usually too narrow, so it needn't be nearer the real one than the gap without."], "structure": {"cell": {"a": 3.572, "c": 22.511}, "sites": [["B", "6c", 0, 0, 0.0372], ["Te", "6c", 0, 0, 0.2507]], "relaxed_in": "r²SCAN+rVV10", "before_relaxation": {"source": "a guess, made by putting other elements into a known structure and scaling its cell", "space_group": "R-3m", "cell": {"a": 3.398, "c": 25.051}, "sites": [["B", "6c", 0, 0, 0.0349], ["Te", "6c", 0, 0, 0.2599]]}}, "values": {"formation_energy_eV_per_atom": 0.13, "energy_above_hull_meV_per_atom": 130, "cohesive_energy_eV_per_atom": 4.27, "band_gap_eV": 1.55, "gap_is_direct": false, "least_direct_gap_eV": 2.66, "density_g_per_cm3": 5.54, "volume_Å3_per_atom": 20.73, "magnetic_order": "none", "formation_energy_with_spin_orbit_eV_per_atom": 0.141, "band_gap_with_spin_orbit_eV": 1.4, "least_direct_gap_with_spin_orbit_eV": 2.53, "dimensions_of_bonding": 2, "is_polar": false, "nearest_neighbours_Å": {"B–B": 1.68, "B–Te": 2.3}, "neighbours": {"B": "1 B at 1.68 Å and 3 Te at 2.30 Å", "Te": "3 B at 2.30 Å"}, "lowest_mixture_of_other_formulas": [{"formula": "B", "share_of_atoms": 0.5}, {"formula": "Te", "share_of_atoms": 0.5}], "energy_above_that_mixture_meV_per_atom": 130}, "notes_on_the_results": {"notes": ["DFT reaches this structure both by itself and after a learned potential has taken the relaxation's first steps. No distortion of lower symmetry was looked for, except any that an order of spins or orbitals brings, so the crystal may be unstable against one.", "Through its 3 Te, B shares corners with 6 B (B–Te–B 102°).", "The strongest bonds, judged by their lengths, form layers, and the shortest contact between those is Te–Te at 4.31 Å.", "The formation energy is relative to α-rhombohedral B and trigonal Te.", "No moments survive from a start with parallel spins.", "The band gap is indirect, from the zone-boundary point k = (0, 0, 1.5) to the zone-boundary point k = (0.5, 0, 0.5). The least direct gap lies at the zone-boundary point k = (0, 0, 1.5). Here k is in the reciprocal axes of the conventional cell."]}, "run_times": {"relaxation_and_ground_state": ["The learned potential PET-MAD, first guess at the structure, which DFT may not use (4 atoms): 14 s on 4 vCPUs (AMD EPYC).", "Our DFT code, r²SCAN+rVV10 single point, 3 runs (4 atoms): from 5 s (100 k-points) to 7 s (100 k-points, spin-polarised) on 4 vCPUs (AMD EPYC), summing to 18 s.", "Our DFT code, r²SCAN+rVV10 relaxation, 4 runs (4 atoms): from 9 s (100 k-points, 7 steps) to 13 s (512 k-points, 5 steps) on 4 vCPUs (AMD EPYC), summing to 41 s.", "Our DFT code, r²SCAN+rVV10 single point with band energies, 2 runs (4 atoms, 121 k-points): 6 s (bands at 26 k-points) and 7 s (bands at 94 k-points) on 4 vCPUs (AMD EPYC).", "Our DFT code, r²SCAN+rVV10+SOC single point with band energies (4 atoms, 100 k-points, bands at 9 k-points): 8 s on 4 vCPUs (AMD EPYC).", "Our DFT code, r²SCAN+rVV10+SOC single point with band energies (4 atoms, 100 k-points, with a search for the band edges over many further k-points): 8 s on 16 vCPUs (AMD EPYC).", "Together these used 8.4 vCPU-minutes."]}}